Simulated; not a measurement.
{"formula": "CaCuV2O7", "space_group": "P2/c", "property": "relaxed structure and formation energy", "method": {"name": "r²SCAN", "program": "dft", "known_error": "On oxides and halides in our tests, it missed measured formation enthalpies by 0.07 eV per atom and volumes by 1% on average. Its competing phases and elements may have used any of our builds. Put on one zero, their energies agreed within 0.13 meV per atom in nine of ten, but about one magnetic run in fifty ended in another state."}, "notes": ["A learned potential took the relaxation's first steps, and DFT finished it. No distortion of lower symmetry was looked for, except any that an order of spins or orbitals brings, so the crystal may be unstable against one.", "The hull is built from a list of measured and predicted phases of these elements, in the same method. Most of those were relaxed by a learned potential and then loosely by DFT, which in a few left the potential's cell as it was.", "In our tests the cohesive energies of 22 transition metals missed by 0.4 eV per atom on average, and a compound carries its elements' errors in proportion.", "A label such as Ca1 counts that element's sites, in the structure's order.", "The formation energy is relative to fcc Ca, fcc Cu, bcc V and O₂ molecules.", "Our list of phases has no other structure of this formula, so none was compared.", "r²SCAN can choose the wrong magnetic order, or give one to a crystal that really has none."], "caution": "Some of these results are doubtful; see the notes after them.", "structure": {"cell": {"a": 10.088, "b": 8.84, "c": 10.163, "beta": 91.43}, "sites": [["Ca", "2e", 0, 0.0657, 0.25], ["Ca", "4g", 0.3212, 0.445, 0.9326], ["Cu", "2e", 0, 0.4436, 0.25], ["Cu", "4g", 0.3063, 0.0648, 0.9097], ["V", "4g", 0.023, 0.2958, 0.5413], ["V", "4g", 0.3352, 0.203, 0.2117], ["V", "4g", 0.3362, 0.2527, 0.6171], ["O", "2f", 0.5, 0.1451, 0.25], ["O", "4g", 0.0071, 0.1244, 0.5988], ["O", "4g", 0.0193, 0.2867, 0.123], ["O", "4g", 0.0784, 0.4185, 0.8766], ["O", "4g", 0.1915, 0.3564, 0.5596], ["O", "4g", 0.2309, 0.0742, 0.2832], ["O", "4g", 0.3094, 0.3741, 0.2694], ["O", "4g", 0.3083, 0.2153, 0.0445], ["O", "4g", 0.3272, 0.2264, 0.7842], ["O", "4g", 0.3492, 0.0909, 0.5335], ["O", "4g", 0.4519, 0.3781, 0.5756]], "relaxed_in": "r²SCAN", "before_relaxation": {"source": "a measured one from the Crystallography Open Database", "space_group": "P2/c", "cell": {"a": 10.01, "b": 8.845, "c": 10.19, "beta": 91.03}, "sites": [["Ca", "2e", 0, 0.0672, 0.25], ["Ca", "4g", 0.3175, 0.4443, 0.9331], ["Cu", "2e", 0, 0.4437, 0.25], ["Cu", "4g", 0.3097, 0.0638, 0.9101], ["V", "4g", 0.023, 0.2939, 0.5412], ["V", "4g", 0.3342, 0.2043, 0.2111], ["V", "4g", 0.3386, 0.2545, 0.6183], ["O", "2f", 0.5, 0.144, 0.25], ["O", "4g", 0.009, 0.124, 0.599], ["O", "4g", 0.018, 0.286, 0.123], ["O", "4g", 0.078, 0.415, 0.877], ["O", "4g", 0.191, 0.356, 0.559], ["O", "4g", 0.23, 0.075, 0.284], ["O", "4g", 0.306, 0.374, 0.268], ["O", "4g", 0.307, 0.214, 0.044], ["O", "4g", 0.33, 0.227, 0.785], ["O", "4g", 0.353, 0.096, 0.536], ["O", "4g", 0.453, 0.38, 0.577]]}}, "values": {"formation_energy_eV_per_atom": -2.449, "energy_above_hull_meV_per_atom": 3, "cohesive_energy_eV_per_atom": 5.65, "band_gap_eV": 1.55, "gap_is_direct": false, "least_direct_gap_eV": 1.57, "density_g_per_cm3": 3.49, "volume_Å3_per_atom": 13.73, "magnetic_order": "antiferromagnetic", "kind_of_order_is_decided_in_this_method": false, "net_moment_μB_per_formula_unit": 0.0, "dimensions_of_bonding": 3, "is_polar": false, "nearest_neighbours_Å": {"V–O": 1.63, "Cu–O": 1.91, "Ca–O": 2.28}, "neighbours": {"Ca1": "6 O (2 at 2.28 and 4 at 2.35 Å) [CaO₆ octahedron, angles 68 to 104°]", "Ca2": "7 O at 2.31 to 2.56 Å [distorted CaO₇ pentagonal bipyramid]", "Cu1 and Cu2": "4 O at 1.91 to 1.93 Å [CuO₄, with angles of 87 to 161°]", "V1, V2 and V3": "4 O at 1.63 to 1.81 Å [VO₄ tetrahedron, angles 98 to 113°]", "O1": "2 V at 1.77 Å (146° apart)", "O2 and O7": "1 V at 1.63 to 1.65 Å and 1 Ca at 2.28 to 2.31 Å", "O3, O4, O6, O8 and O9": "1 V at 1.71 to 1.72 Å, 1 Cu at 1.91 to 1.93 Å (V–O–Cu 118 to 140°) and 1 Ca at 2.33 to 2.51 Å", "O5": "2 V at 1.79 and 1.81 Å (130° apart) and 1 Ca at 2.56 Å", "O10": "1 V at 1.67 Å and 1 Cu at 1.91 Å (V–O–Cu 159°)", "O11": "1 V at 1.67 Å and 2 Ca at 2.37 and 2.49 Å"}, "shortest_distances_of_other_pairs_Å": {"Cu–V": 3.13, "V–V": 3.26, "Ca–V": 3.27, "Ca–Cu": 3.34, "Ca–Ca": 3.95}, "lowest_mixture_of_other_formulas": [{"formula": "Ca2V2O7", "space_group": "P-1", "share_of_atoms": 0.5, "formation_energy_eV_per_atom": -3.016, "structure_is_from": "the Materials Project"}, {"formula": "Cu2V2O7", "space_group": "C2/c", "share_of_atoms": 0.5, "formation_energy_eV_per_atom": -1.888, "structure_is_from": "the Materials Project"}], "energy_above_that_mixture_meV_per_atom": 3}, "measured": ["Measured at an unlisted temperature: a = 10.010 Å, b = 8.845 Å, c = 10.190 Å and β = 91.03° (Vogt and Müller-Buschbaum, Zeitschrift für anorganische und allgemeine Chemie, 1991; COD 2002471). The relaxed volume is 0.4% larger. In the measured cell, the relaxed fractional coordinates put every atom within 0.07 Å of its measured place.", "Measured: volume 13.67 Å³/atom (diffraction)."], "notes_on_the_results": {"notes": ["Through its 6 O, Ca1 shares an edge with 1 Cu, and corners with 2 Cu and 6 V. Through its 7 O, Ca2 shares edges with 1 Ca, 1 Cu and 1 V, and corners with 1 Cu and 6 V. Through its 4 O, Cu1 shares an edge with 1 Ca, and corners with 2 Ca and 4 V. Through its 4 O, Cu2 shares an edge with 1 Ca, and corners with 1 Ca and 4 V. Through its 4 O, V1 shares corners with 4 Ca, 2 Cu and 1 V (V–O–V 130°). Through its 4 O, V2 shares corners with 3 Ca, 2 Cu and 1 V (V–O–V 146°). Through its 4 O, V3 shares an edge with 1 Ca, and corners with 2 Ca, 2 Cu and 1 V (V–O–V 130°).", "The relaxed crystal is itself among the listed phases, one from the Materials Project, and the Materials Project or the COD lists a sample in its space group.", "The magnetic order is undecided, since the lowest states are too close to rank with confidence.", "The gap depends on the order: in r²SCAN and on the same k-points, another state, with a net moment of 0.3 μB per formula unit, has a gap that is 0.07 eV narrower.", "The band gap is indirect, from a point near k = (0.33, 0, −0.22) to the zone-boundary point k = (0, 0, 0.5). At their nearest, the two edges' k-points lie 0.27 Å⁻¹ apart. The least direct gap lies at the zone-boundary point k = (0, 0, 0.5). Here k is in the reciprocal axes of the conventional cell.", "Without a U, the gap in r²SCAN of a compound with moments on an open d shell can be several times too narrow."]}, "run_times": {"relaxation_and_ground_state": ["The learned potential PET-OMat, first guess at the structure, which DFT may not use (66 atoms): 18 s on 4 vCPUs (AMD EPYC).", "r²SCAN single point, 33 runs: from 22 s (66 atoms, 12 k-points, light settings) to 3.8 min (66 atoms, 48 k-points, spin-polarised) on 16 vCPUs (AMD EPYC), summing to 32 min.", "r²SCAN relaxation (66 atoms, 12 k-points, spin-polarised, 7 steps): 58 s on 16 vCPUs (AMD EPYC).", "r²SCAN single point with band energies, 3 runs (66 atoms, 48 k-points, spin-polarised): from 3.4 min (bands at 15 k-points) to 5.4 min (bands at 58 k-points) on 16 vCPUs (AMD EPYC), summing to 13 min.", "Together these used 12 vCPU-hours."]}}